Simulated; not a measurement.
{"formula": "CdTe", "space_group": "F-43m", "property": "a dopant's or impurity's charge states, levels and formation energy", "of": {"defect": "Rh on Cd's site"}, "series": ["Guests on Cd's site in CdTe (F-43m)", "Rh on Cd's site in different crystals"], "results": {"r²SCAN+rVV10": {"method": {"name": "r²SCAN+rVV10 supercell at one k-point, searched from several starting structures in PBEsol, corrected for its size, and set against HSE06's band edges, with the energies of the states that are stable or nearly so from a larger supercell of 128 atoms at four k-points", "program": "VASP 6.6.1 for the supercells and the alignment of the band edges, and our DFT code for the host's permittivities, gap in HSE06 and competing phases, with our own scripts for the search, the relaxations and the size correction", "known_error": "As it's run here, against 33 measured levels of 4d and 5d metals on a site (21 in Si or Ge), this method was 0.18 eV off on average, or 14% of the gap (35% at worst), and mostly too high, where guessing mid-gap is 26% off. Any that it didn't find in the gap (5) count as at its edge. That passed our mark. The tests of the method as it's run here weren't blind: the calculation, and our rules for which values count, were refined after results on those cases had been seen, though nothing was fitted to them. Formation energies were checked only for 8 interstitial 3d metals in Si, and were 0.43 eV (16%) from measured ones on average, and mostly too low.", "formation_energies": "They are VASP's, all raised by 0.03 eV, which is our DFT code's difference from it on single points at a charge of 0, each with its own elements. That is because VASP's PAW files here are lighter."}, "values": {"host_band_gap_in_HSE06_eV": 1.57, "stable_charges": [2, 1, 0, -1], "transition_levels": [{"charges": "+2/+1", "above_valence_band_eV": 0.02, "below_conduction_band_eV": 1.55}, {"charges": "+1/0", "above_valence_band_eV": 0.29, "below_conduction_band_eV": 1.28}, {"charges": "0/-1", "above_valence_band_eV": 1.29, "below_conduction_band_eV": 0.28}], "formation_energy_with_fermi_level_at_valence_band_top_eV": {"+2": 1.56, "+1": 1.58, "0": 1.87, "-1": 3.17, "-2": 5.33}, "formation_energy_with_fermi_level_in_mid_gap_eV": 1.87, "growth_for_these_energies": {"favours_the_defect": "most", "chemical_potentials_from_elements_at_0_K_eV": {"Rh": -0.04, "Cd": -0.26}, "in_equilibrium_with": ["solid RhTe (structure by analogy)"]}, "unpaired_electrons": {"+2": 1, "+1": null, "0": 3, "-1": 2}, "capture_of_a_carrier": {"check_of_the_relaxation_energy": {"method": "r²SCAN+rVV10 in VASP, on its own structures, corrected for each cell's size", "in_the_first_supercell_at_one_k_point_eV": 0.14, "in_128_atoms_with_four_k_points_eV": 0.11, "note": "With those four the defect's level is a partly filled band, which can hide a real Jahn–Teller distortion, so that cell's value may itself be too low."}, "charge_before": 1, "captures": "electron", "zero_phonon_line_eV": 1.28, "relaxation_energy_eV": 0.14, "mean_phonon_energy_meV": 16, "huang_rhys_factor": 8.7, "classical_barrier_to_nonradiative_capture_eV": 2.32, "emission_peak_if_radiative_eV": 1.14, "emission_width_at_300_K_eV": 0.2}}, "bader_charges": {"method": "Bader's partition of r²SCAN+rVV10's density in our DFT code, on VASP's structures and spins, in units of e. They are usually much smaller than formal charges.", "by_the_cell's_charge": {"+2": {"guest": 0.0, "atom_that_it_replaces": 0.61, "nearest_neighbours": [{"element": "Te", "count": 4, "mean_charge": -0.32, "in_the_perfect_crystal": -0.61}]}, "+1": {"guest": 0.06, "atom_that_it_replaces": 0.61, "nearest_neighbours": [{"element": "Te", "count": 4, "mean_charge": -0.4, "in_the_perfect_crystal": -0.61}]}, "0": {"guest": 0.12, "atom_that_it_replaces": 0.61, "nearest_neighbours": [{"element": "Te", "count": 4, "mean_charge": -0.48, "in_the_perfect_crystal": -0.61}]}, "−1": {"guest": -0.03, "atom_that_it_replaces": 0.61, "nearest_neighbours": [{"element": "Te", "count": 4, "mean_charge": -0.49, "in_the_perfect_crystal": -0.61}]}}}, "second_code": {"method": "Our DFT code repeated the stable states in r²SCAN+rVV10 as single points on VASP's structures and spins, with its own PAW files and its own energies of the elements. It then searched each for a lower electronic state, with the spin free and the atoms held. The structures, the band edges, any change in a larger supercell and any hydrogen-like estimate are taken from the first calculation, so those aren't checked.", "levels_above_valence_band": {"(+2/+1)": {"VASP_eV": 0.02, "dft_eV": 0.02, "difference_as_percent_of_the_gap": -0.3}, "(+1/0)": {"VASP_eV": 0.29, "dft_eV": 0.28, "difference_as_percent_of_the_gap": -0.6}, "(0/−1)": {"VASP_eV": 1.29, "dft_eV": 1.29, "difference_as_percent_of_the_gap": -0.3}}, "formation_energy_from_the_elements_in_mid_gap": {"VASP_eV": 2.07, "dft_eV": 2.1, "difference_as_percent": 1.3}, "search_by_charge": {"+2": "It found no state more than 0.05 eV lower.", "+1": "It found no state more than 0.05 eV lower.", "0": "It found no state more than 0.05 eV lower.", "−1": "It found no state more than 0.05 eV lower."}}}, "HSE06": {"method": {"name": "HSE06 supercell at one k-point, with the atoms relaxed from where r²SCAN+rVV10 left them after a search in PBEsol, and corrected for its size, with r²SCAN+rVV10's changes of energy in a larger supercell of 128 atoms at four k-points", "program": "Our DFT code, after the semilocal runs in VASP 6.6.1, with our own scripts for the search, the relaxations and the size correction", "known_error": "As it's run here, against 33 measured levels of 4d and 5d metals on a site (21 in Si or Ge), this method was 0.12 eV off on average, or 10% of the gap (32% at worst), and mostly too high, where guessing mid-gap is 26% off. Any that it didn't find in the gap (6) count as at its edge. That passed our mark. The tests of the method as it's run here weren't blind: the calculation, and our rules for which values count, were refined after results on those cases had been seen, though nothing was fitted to them."}, "values": {"host_band_gap_eV": 1.58, "stable_charges": [1, 0, -1], "transition_levels": [{"charges": "+1/0", "above_valence_band_eV": 0.03, "below_conduction_band_eV": 1.54}, {"charges": "0/-1", "above_valence_band_eV": 1.22, "below_conduction_band_eV": 0.35}], "capture_of_a_carrier": {"check_of_the_relaxation_energy": {"method": "r²SCAN+rVV10 in VASP, on its own structures, corrected for each cell's size", "in_the_first_supercell_at_one_k_point_eV": 0.24, "in_128_atoms_with_four_k_points_eV": 0.23}, "charge_before": -1, "captures": "hole", "zero_phonon_line_eV": 1.22, "relaxation_energy_eV": 0.25, "mean_phonon_energy_meV": 13, "huang_rhys_factor": 20.2, "classical_barrier_to_nonradiative_capture_eV": 0.92, "emission_peak_if_radiative_eV": 0.97, "emission_width_at_300_K_eV": 0.27}}}, "DD-RSH-CAM": {"method": {"name": "DD-RSH-CAM supercell at one k-point, with the atoms relaxed from where r²SCAN+rVV10 left them after a search in PBEsol, and corrected for its size, with r²SCAN+rVV10's changes of energy in a larger supercell of 128 atoms at four k-points", "program": "Our DFT code, after the semilocal runs in VASP 6.6.1, with our own scripts for the search, the relaxations and the size correction", "known_error": "As it's run here, against 31 measured levels of 4d and 5d metals on a site (21 in Si or Ge), this method was 0.17 eV off on average, or 13% of the gap (32% at worst), and mostly too high, where guessing mid-gap is 25% off. Any that it didn't find in the gap (6) count as at its edge. That passed our mark. It gave no value for 2 more. The tests of the method as it's run here weren't blind: the calculation, and our rules for which values count, were refined after results on those cases had been seen, though nothing was fitted to them."}, "values": {"host_band_gap_eV": 1.96, "stable_charges": null, "transition_levels": [{"charges": "+1/0", "above_valence_band_eV": null, "below_conduction_band_eV": null}, {"charges": "0/-1", "above_valence_band_eV": 1.4, "below_conduction_band_eV": 0.57}]}}}, "formation_energy_from_the_elements_in_mid_gap": {"about": "The guest comes from its element at 0 K, and any atom that it replaces returns to its own, so no compound limits their chemical potentials. The Fermi level is in the middle of HSE06's gap, and each method has its own lowest charge there. The elements have r²SCAN's structures and magnetic orders in each method, but for weak moments and moves worth under 0.05 eV, and any change that r²SCAN found in a larger supercell is added in each. Unless it's noted otherwise, the r²SCAN and rev-vdW-DF2 values are VASP's, shifted by our DFT code's difference from it on single points in r²SCAN. The HSE06 value comes from the same code and supercells as its levels, with no dispersion forces. The rev-vdW-DF2 value comes from single points in VASP on r²SCAN's structures and spins, at each charge within 0.5 eV of the lowest in r²SCAN. HSE06's and rev-vdW-DF2's formation energies haven't been checked against measurements. HSE06's value rests on elemental Rh, and a hybrid is poorly suited to a metal with partly filled d bands.", "r²SCAN+rVV10": {"program": "VASP, shifted towards our DFT code", "charge": 0, "energy_eV": 2.1}, "HSE06": {"program": "our DFT code", "charge": 0, "energy_eV": 1.56, "by_charge_with_fermi_level_at_valence_band_top_eV": {"+1": 1.53, "0": 1.56, "−1": 2.78}}, "rev-vdW-DF2": {"program": "VASP, shifted towards our DFT code", "charge": 0, "energy_eV": 2.15}, "agreement": {"on_the_sign": "they agree", "spread_eV": 0.59, "spread_as_percent_of_the_mean_size": 30}}, "explaining_quantities": {"about": "These are for the first supercell, and the charges that came out stable, except those whose energy is only an estimate. Each functional relaxes from the last one's structure, and stops once it's predicted to gain under 8 meV more (16 in r²SCAN, after its first step), so distances may be a few hundredths of an Å off its own minimum, or still the last one's. One k-point can split bonds that should be equal, by as much as 6% for a soft centre in a narrow gap, and so a splitting of that size doesn't show a real distortion. A guest's move off its site may be false too. Orbitals are Kohn–Sham ones at the supercell's one k-point, which misses the band edges, and count from that functional's own valence-band top with no correction for the cell's charge, so they aren't transition levels. The nearest atoms needn't all be bonded.", "host_band_edges_on_r²SCAN+rVV10's_structure_with_the_mean_potentials_aligned": {"r²SCAN+rVV10": {"valence_band_top_eV": 0.0, "conduction_band_bottom_eV": 1.17}, "HSE06": {"valence_band_top_eV": -0.25, "conduction_band_bottom_eV": 1.32}}, "host_static_permittivity_in_r²SCAN_principal_values": [10.4, 10.4, 10.4], "r²SCAN+rVV10": {"moments_and_shares": "within VASP's atomic spheres", "nearest_atoms_of_the_replaced_atom_Å": {"Te": [2.81, 2.82, 2.83, 2.83]}, "by_charge": {"+2": {"nearest_atoms_Å": {"Te": [2.58, 2.58, 2.58, 2.59]}, "guest_off_its_site_Å": 0.01, "largest_move_of_a_host_atom_Å": 0.25, "the_cell's_moment_μB": 1, "moment_on_the_guest_μB": 0.58, "highest_filled_orbital": {"eV": -0.2, "percent_on_the_guest": 8}, "lowest_empty_orbital": {"eV": 0.19, "percent_on_the_guest": 43}}, "+1": {"is_settled": false, "nearest_atoms_Å": {"Te": [2.61, 2.61, 2.64, 2.64]}, "guest_off_its_site_Å": 0.05, "largest_move_of_a_host_atom_Å": 0.22, "the_cell's_moment_μB": 2, "moment_on_the_guest_μB": 1.19, "highest_filled_orbital": {"eV": -0.01, "percent_on_the_guest": 34}, "lowest_empty_orbital": {"eV": 0.31, "percent_on_the_guest": 34}}, "0": {"nearest_atoms_Å": {"Te": [2.66, 2.67, 2.67, 2.67]}, "guest_off_its_site_Å": 0.08, "largest_move_of_a_host_atom_Å": 0.21, "the_cell's_moment_μB": 3, "moment_on_the_guest_μB": 1.68, "highest_filled_orbital": {"eV": 0.21, "percent_on_the_guest": 27}, "lowest_empty_orbital": {"eV": 0.95, "percent_on_the_guest": 70}}, "-1": {"nearest_atoms_Å": {"Te": [2.63, 2.64, 2.67, 2.67]}, "guest_off_its_site_Å": 0.18, "largest_move_of_a_host_atom_Å": 0.27, "the_cell's_moment_μB": 2, "moment_on_the_guest_μB": 1.3, "highest_filled_orbital": {"eV": 0.74, "percent_on_the_guest": 69}, "lowest_empty_orbital": {"eV": 1.61, "percent_on_the_guest": 71}}}}, "HSE06": {"moments_and_shares": "Hirshfeld's and Voronoi's, in our DFT code", "nearest_atoms_of_the_replaced_atom_Å": {"Te": [2.81, 2.82, 2.83, 2.83]}, "by_charge": {"+1": {"nearest_atoms_Å": {"Te": [2.6, 2.6, 2.64, 2.64]}, "guest_off_its_site_Å": 0.03, "largest_move_of_a_host_atom_Å": 0.22, "the_cell's_moment_μB": 2, "moment_on_the_guest_μB": 1.29, "highest_filled_orbital": {"eV": -0.16, "percent_on_the_guest": 15}, "lowest_empty_orbital": {"eV": 0.54, "percent_on_the_guest": 26}}, "0": {"no_atom_moved_in_this_functional": true, "nearest_atoms_Å": {"Te": [2.66, 2.67, 2.67, 2.67]}, "guest_off_its_site_Å": 0.08, "largest_move_of_a_host_atom_Å": 0.21, "the_cell's_moment_μB": 3, "moment_on_the_guest_μB": 1.83, "highest_filled_orbital": {"eV": 0.08, "percent_on_the_guest": 11}, "lowest_empty_orbital": {"eV": 1.54, "percent_on_the_guest": 54}}, "-1": {"nearest_atoms_Å": {"Te": [2.66, 2.66, 2.7, 2.7]}, "guest_off_its_site_Å": 0.2, "largest_move_of_a_host_atom_Å": 0.25, "the_cell's_moment_μB": 2, "moment_on_the_guest_μB": 1.46, "highest_filled_orbital": {"eV": 0.51, "percent_on_the_guest": 48}, "lowest_empty_orbital": {"eV": 2.41, "percent_on_the_guest": 51}}}}, "DD-RSH-CAM": {"moments_and_shares": "Hirshfeld's and Voronoi's, in our DFT code", "nearest_atoms_of_the_replaced_atom_Å": {"Te": [2.81, 2.82, 2.83, 2.83]}, "by_charge": {"+1": {"is_settled": false, "nearest_atoms_Å": {"Te": [2.65, 2.65, 2.67, 2.68]}, "guest_off_its_site_Å": 0.04, "largest_move_of_a_host_atom_Å": 0.18, "the_cell's_moment_μB": 2, "moment_on_the_guest_μB": 1.85, "highest_filled_orbital": {"eV": -0.19, "percent_on_the_guest": 2}, "lowest_empty_orbital": {"eV": 0.49, "percent_on_the_guest": 9}}, "0": {"is_settled": false, "nearest_atoms_Å": {"Te": [2.7, 2.7, 2.71, 2.71]}, "guest_off_its_site_Å": 0.07, "largest_move_of_a_host_atom_Å": 0.16, "the_cell's_moment_μB": 3, "moment_on_the_guest_μB": 2.08, "highest_filled_orbital": {"eV": -0.02, "percent_on_the_guest": 4}, "lowest_empty_orbital": {"eV": 2.14, "percent_on_the_guest": 57}}, "-1": {"is_settled": false, "nearest_atoms_Å": {"Te": [2.69, 2.69, 2.73, 2.73]}, "guest_off_its_site_Å": 0.21, "largest_move_of_a_host_atom_Å": 0.22, "the_cell's_moment_μB": 2, "moment_on_the_guest_μB": 1.63, "highest_filled_orbital": {"eV": 0.34, "percent_on_the_guest": 42}, "lowest_empty_orbital": {"eV": 2.99, "percent_on_the_guest": 3}}}}}, "structure": {"host": {"relaxed_in": "r²SCAN+rVV10", "relaxed_by": "our DFT code", "cell": {"a": 6.517}, "sites": [["Cd", "4a", 0, 0, 0], ["Te", "4c", 0.25, 0.25, 0.25]], "starting_structure": "a measured one from the Crystallography Open Database"}, "defect_in_r²SCAN+rVV10": {"supercell_vectors_Å": [[9.775, 0.0, -9.775], [0.0, 9.775, -9.775], [9.775, 9.775, 0.0]], "the_16_nearest_atoms_from_the_guest_by_charge_Å": {"+2": [["Te", 1.5, -1.46, -1.51], ["Te", -1.51, -1.46, 1.5], ["Te", -1.52, 1.43, -1.52], ["Te", 1.52, 1.44, 1.53], ["Cd", 3.26, -3.21, 0.04], ["Cd", -3.25, -3.22, -0.03], ["Cd", 0.04, -3.21, 3.26], ["Cd", -0.03, -3.22, -3.26], ["Cd", -3.25, 3.25, 0.04], ["Cd", 0.04, 3.26, -3.26], ["Cd", 3.27, 3.25, -0.02], ["Cd", -0.02, 3.25, 3.27], ["Cd", 3.29, 0.08, -3.28], ["Cd", -3.28, -0.02, -3.28], ["Cd", -3.27, 0.08, 3.29], ["Cd", 3.29, -0.01, 3.29]], "+1, not settled": [["Te", -1.48, -1.54, 1.5], ["Te", 1.5, -1.53, -1.48], ["Te", 1.5, 1.56, 1.5], ["Te", -1.49, 1.57, -1.5], ["Cd", -3.2, 0.08, 3.22], ["Cd", 3.22, 0.08, -3.2], ["Cd", -3.22, 0.08, -3.22], ["Cd", -3.24, -3.21, -0.02], ["Cd", -0.02, -3.22, -3.25], ["Cd", 3.23, 0.08, 3.24], ["Cd", 3.26, -3.21, 0.05], ["Cd", 0.05, -3.22, 3.26], ["Cd", -3.24, 3.31, 0.01], ["Cd", 3.25, 3.31, 0.01], ["Cd", 0.01, 3.31, -3.25], ["Cd", 0.01, 3.31, 3.26]], "0": [["Te", 1.52, 1.58, 1.51], ["Te", -1.56, -1.49, 1.57], ["Te", -1.51, 1.59, -1.51], ["Te", 1.57, -1.49, -1.55], ["Cd", 0.03, -3.15, -3.24], ["Cd", -3.25, -3.16, 0.02], ["Cd", 0.0, -3.15, 3.26], ["Cd", 3.26, -3.15, 0.0], ["Cd", -3.22, 0.11, -3.22], ["Cd", 3.23, 0.11, 3.23], ["Cd", 3.26, 0.09, -3.24], ["Cd", -3.24, 0.09, 3.26], ["Cd", 0.0, 3.3, -3.22], ["Cd", -3.22, 3.3, 0.0], ["Cd", 0.02, 3.3, 3.23], ["Cd", 3.23, 3.3, 0.01]], "-1": [["Te", -1.62, 1.28, -1.63], ["Te", 1.61, 1.31, 1.63], ["Te", -1.49, -1.66, 1.47], ["Te", 1.46, -1.66, -1.49], ["Cd", -3.22, 3.01, -0.07], ["Cd", -0.08, 3.02, -3.23], ["Cd", 3.22, 3.03, 0.07], ["Cd", 0.07, 3.03, 3.23], ["Cd", 3.18, -0.22, -3.2], ["Cd", -3.19, -0.22, 3.2], ["Cd", 3.18, -3.36, -0.05], ["Cd", -0.05, -3.36, 3.19], ["Cd", -3.19, -3.37, 0.04], ["Cd", 0.04, -3.36, -3.2], ["Cd", 3.28, -0.16, 3.29], ["Cd", -3.3, -0.17, -3.3]]}}}, "notes": {"on all the methods": ["Charges from +3 to −3 were calculated, in a supercell of 54 atoms whose images lie 13.8 Å apart. There, at one mean-value k-point, away from Γ, VASP relaxed 55 defect structures with PBEsol, and then, with r²SCAN+rVV10, the best at each charge that the defect held. A relaxation stops, often at its first step in the second functional, once it is predicted to gain under 4 meV more in the first or 8 meV in the second (16 after its first step), and that gain is counted. One that runs out of steps may have up to 50 meV left. The size correction (after Kumagai and Oba) uses a static permittivity of 10.4. Of the structures in PBEsol, 28 began from random distortions, at charges of +3, +2, +1, 0 and −1. Where PBEsol left other forms near the best there, the lowest few were relaxed in r²SCAN+rVV10 too. That stage found no clearly lower state that is counted.", "Only the nearest neighbours are listed, so longer bonds may be left out.", "Every value leaves out spin–orbit coupling, which in r²SCAN+rVV10 narrows the host's gap by 0.26 eV (22%).", "The host was relaxed with its symmetry kept. On a coarser k-mesh that both codes took, VASP's gap with the supercell's PAW files differs from our DFT code's in HSE06 by −0.092 eV (−5.8%), and in DD-RSH-CAM by −0.060 eV (−3.1%). The conduction-band bottom is set by our DFT code's gap, so depths below it from VASP's cells would change by as much against VASP's own.", "DD-RSH-CAM's share of exact exchange comes from the electronic permittivity in r²SCAN, and wasn't made self-consistent.", "The search can still miss a lower structure. In 91 settled defects of a random sample, twelve further random starting structures at each charge that they held lowered the least energy at some Fermi level by over 0.1 eV in 11, in r²SCAN's first supercell. The median of those falls was 0.4 eV (17% of the gap), and the largest 1.9 eV. Counting unstable charges too, 27 of 424 states fell by over 0.1 eV. This record's values include no such further random structures.", "To scale any error here, 0.1 eV is 6.3% of this crystal's gap in HSE06. The tests and other runs of ours that the methods' notes cite mostly used earlier builds of the programs."], "on r²SCAN+rVV10": ["Aligned by the mean electrostatic potential, HSE06's valence-band top lies 0.25 eV below r²SCAN+rVV10's, and its conduction-band bottom 0.15 eV above r²SCAN+rVV10's, whose gap is 1.17 eV with the supercell's settings. Unless it is said below, a deep level stays put while those edges move, so its depth changes by that edge's shift.", "With r²SCAN+rVV10, VASP also relaxed the states that are stable or nearly so in a larger supercell, of 128 atoms whose images lie 18.4 Å apart, and corrected them likewise. That changed their energies by +0.04 eV at +2, +0.08 eV at +1, −0.01 eV at 0 and +0.07 eV at −1. In that cell they and the perfect crystal were last relaxed with four k-points in place of one, which by itself changed their energies by up to 0.06 eV. The results include those changes, while the structures and the relaxation that follows a capture are the first cell's. Any other charge takes the change of the nearest one that was repeated. Counting from the valence-band top, the first cell alone gave (+1/0) at 0.38 eV; (0/−1) at 1.20 eV.", "At a charge of +1, with two unpaired electrons and 73% of the atoms' spin on one Rh, it has 4 Te at 2.61 to 2.64 Å, where Cd had 4 Te at 2.82 Å. At a charge of 0, with three unpaired electrons and 72% of the atoms' spin on one Rh, it has 4 Te at 2.67 Å, where Cd had 4 Te at 2.82 Å. At a charge of +2, with one unpaired electron and 71% of the atoms' spin on one Rh, it has 4 Te at 2.58 Å, where Cd had 4 Te at 2.82 Å. At a charge of −1, with two unpaired electrons and 80% of the atoms' spin on one Rh, it has 4 Te at 2.63 to 2.67 Å, where Cd had 4 Te at 2.82 Å.", "At a charge of +1 the defect can capture an electron from the conduction-band bottom, which frees 1.28 eV. Of that relaxation, 0.05 eV is the correction for the cell's size, mostly for the ions' polarisation beyond it. The motion and its forces are only those within the cell. By the forces that set off that motion, the phonons' mean energy is 16 meV, and so the Huang–Rhys factor is 8.7. That makes the band 0.11 eV wide at half its height in the cold, and 0.20 eV at 300 K. The two states' parabolas cross 2.3 eV up, which is the classical barrier to capture without light. Any error in HSE06's gap passes into these energies. Stiff modes rule the phonons' mean energy, so the Huang–Rhys factor is a lower bound. This isn't the light of a transition within Rh's own d or f shells, which wasn't calculated. In our tests of an earlier version of this method in GaN, emission peaks were 0.15 to 0.9 eV too low, or 4 to 26% of its gap.", "Where Rh has a partly filled d or f shell, its levels are less sure, since r²SCAN misplaces such a shell. The spin isn't settled, since in the first supercell, with no unpaired electrons the charge of +1 lies only about 0.07 eV higher than with two. That near the valence-band top, and at so high a charge, (+2/+1) may not lie in the gap at all, given the error of the correction for the cell's size.", "These numbers aren't settled, and are only for information. With the Fermi level at the valence-band top, the formation energy came out at 1.98 eV at a charge of +3.", "With the Fermi level at the valence-band top, the formation energy is 8.01 eV at a charge of −3. By these runs that charge is never stable, and in a larger cell the defect may not keep it.", "The level (+2/+1) lies inside r²SCAN's own valence band, and would leave the gap if it moved with that edge to HSE06's.", "The chemical potentials rest on energies at 0 K in r²SCAN+rVV10, by our DFT code, of the elements, the host and any competing phases, each relaxed within its symmetry and searched for lower magnetic states in small cells. Those phases were picked from lists of known and predicted crystals by earlier calculations and learned potentials' estimates, so one may have been missed. Unmeasured cells that seem to be only the host with a little of the guest weren't counted.", "The formation energy depends only on the difference between the two chemical potentials, and other pairs may give the same."], "on HSE06": ["Our DFT code then relaxed the perfect cell and eight of the defect's structures in HSE06, on the same lattice but without dispersion forces. The perfect cell's atoms hardly moved. The valence-band top is the perfect cell's highest level, moved by HSE06's step from its k-point to the true top, and the gap of 1.6 eV is HSE06's by our DFT code.", "At each structure's end our DFT code searched for a lower electronic state, with the net spin free. The atoms were held in that search, so it can miss a state that is lower only once they have moved. For the states that count it found none more than 0.03 eV lower.", "With r²SCAN+rVV10, VASP also relaxed the states that are stable or nearly so in a larger supercell, of 128 atoms whose images lie 18.4 Å apart, and corrected them likewise. That changed their energies by +0.04 eV at +2, +0.08 eV at +1, −0.01 eV at 0 and +0.07 eV at −1. In that cell they and the perfect crystal were last relaxed with four k-points in place of one, which by itself changed their energies by up to 0.06 eV. HSE06 wasn't run in that cell, and its energies at those charges are given the same changes. Any other charge takes the change of the nearest one that was repeated.", "As the Fermi level rises through the gap, the defect's charge goes from +1 to 0, then −1. (+1/0) lies 0.03 eV above the valence-band top and 1.54 eV below the conduction-band bottom. (0/−1) lies 1.22 eV above the valence-band top and 0.35 eV below the conduction-band bottom.", "At a charge of +1, with two unpaired electrons and 61% of the atoms' spin on one Rh, it has 4 Te at 2.60 to 2.64 Å, where Cd had 4 Te at 2.82 Å. At a charge of 0, with three unpaired electrons and 61% of the atoms' spin on one Rh, it has 4 Te at 2.67 Å, where Cd had 4 Te at 2.82 Å. At a charge of −1, with two unpaired electrons and 73% of the atoms' spin on one Rh, it has 4 Te at 2.66 to 2.70 Å, where Cd had 4 Te at 2.82 Å.", "The defect's own relaxation in HSE06 gained 0.04 eV at +3, 0.02 eV at +2, 0.00 eV at +1, 0.00 eV at 0, 0.01 eV at −1, 0.01 eV at −2 and 0.00 eV at −3.", "At a charge of −1 the defect can capture a hole from the valence-band top, which frees 1.22 eV. The atoms then move, by 4.9 amu^½ Å in mass-weighted distance, and give 0.25 eV to phonons, so the emission peaks at 0.97 eV. Of that relaxation, 0.06 eV is the correction for the cell's size, mostly for the ions' polarisation beyond it. The motion and its forces are only those within the cell. By the forces that set off that motion, the phonons' mean energy is 13 meV, and so the Huang–Rhys factor is 20. That makes the band 0.13 eV wide at half its height in the cold, and 0.27 eV at 300 K. The two states' parabolas cross 0.92 eV up, which is the classical barrier to capture without light. Any error in HSE06's gap passes into these energies. Stiff modes rule the phonons' mean energy, so the Huang–Rhys factor is a lower bound. This isn't the light of a transition within Rh's own d or f shells, which wasn't calculated. This hybrid's light, as it's calculated here, wasn't checked against measurement.", "Where Rh has a partly filled d or f shell, its levels are less sure, since its starting structures and spins come from semilocal functionals, and a hybrid too can misplace such a shell.", "The level (+1/0) lies so near the valence-band top that the charge +1 may not be stable."], "on DD-RSH-CAM": ["Our DFT code then relaxed the perfect cell and eight of the defect's structures in DD-RSH-CAM, on the same lattice but without dispersion forces. The perfect cell's atoms hardly moved. The valence-band top is the perfect cell's highest level, moved by DD-RSH-CAM's step from its k-point to the true top, and the gap of 2.0 eV is DD-RSH-CAM's by our DFT code. DD-RSH-CAM's share of exact exchange falls from 100% at short range to 13% at long range, which is the inverse of the crystal's electronic permittivity, and is half way between at 0.4 Å.", "A carrier is widely spread in the hybrid. In so small a cell such a hole's exchange with itself and the size correction tend to make its level too deep, and it may really be shallow. The levels beside a charge of +1 aren't settled.", "At each structure's end our DFT code searched for a lower electronic state, with the net spin free. The atoms were held in that search, so it can miss a state that is lower only once they have moved. For the states that count it found none more than 0.03 eV lower.", "With r²SCAN+rVV10, VASP also relaxed the states that are stable or nearly so in a larger supercell, of 128 atoms whose images lie 18.4 Å apart, and corrected them likewise. That changed their energies by +0.04 eV at +2, +0.08 eV at +1, −0.01 eV at 0 and +0.07 eV at −1. In that cell they and the perfect crystal were last relaxed with four k-points in place of one, which by itself changed their energies by up to 0.06 eV. DD-RSH-CAM wasn't run in that cell, and its energies at those charges are given the same changes. Any other charge takes the change of the nearest one that was repeated.", "As the Fermi level rises through the gap, the defect's charge seems to go from +1 to 0, then −1. (+1/0) isn't settled, and came out 0.01 eV above the valence-band top and 1.95 eV below the conduction-band bottom. (0/−1) lies 1.40 eV above the valence-band top and 0.57 eV below the conduction-band bottom.", "That puts (+2/+1) 1.55 eV, (+1/0) 1.28 eV and (0/−1) 0.28 eV below HSE06's conduction-band bottom.", "At a charge of +1, with two unpaired electrons and 71% of the atoms' spin on one Rh, it has 4 Te at 2.66 Å, where Cd had 4 Te at 2.82 Å. At a charge of 0, with three unpaired electrons and 69% of the atoms' spin on one Rh, it has 4 Te at 2.71 Å, where Cd had 4 Te at 2.82 Å. At a charge of −1, with two unpaired electrons and 81% of the atoms' spin on one Rh, it has 4 Te at 2.69 to 2.73 Å, where Cd had 4 Te at 2.82 Å.", "The defect's own relaxation in DD-RSH-CAM gained 0.05 eV at +3, 0.01 eV at +2, 0.03 eV at +1, 0.02 eV at 0, 0.05 eV at −1, 0.02 eV at −2 and 0.01 eV at −3. At a charge of +1 a carrier has a wide orbital, which in so small a cell gains up to 0.20 eV too much by exchange with itself, so it may be bound that much less.", "At a charge of −1 the defect can capture a hole from the valence-band top, which frees 1.40 eV. Of that relaxation, 0.06 eV is the correction for the cell's size, mostly for the ions' polarisation beyond it. The motion and its forces are only those within the cell. By the forces that set off that motion, the phonons' mean energy is 13 meV, and so the Huang–Rhys factor is 20. That makes the band 0.14 eV wide at half its height in the cold, and 0.27 eV at 300 K. The two states' parabolas cross 1.3 eV up, which is the classical barrier to capture without light. Any error in DD-RSH-CAM's gap passes into these energies. Stiff modes rule the phonons' mean energy, so the Huang–Rhys factor is a lower bound. This isn't the light of a transition within Rh's own d or f shells, which wasn't calculated. This hybrid's light, as it's calculated here, wasn't checked against measurement.", "Where Rh has a partly filled d or f shell, its levels are less sure, since its starting structures and spins come from semilocal functionals, and a hybrid too can misplace such a shell."]}, "run_times": ["HSE06 single point, with a search for lower states, in our DFT code (54 atoms): 20 s on one H200.", "HSE06 relaxation, with a search for lower states, in our DFT code (54 atoms): 15 s on one H200.", "HSE06 band edges of the host in our DFT code (2 atoms): 6 s on 16 vCPUs (AMD EPYC).", "HSE06 relaxation, with a search for lower states, in our DFT code, 9 runs (54 atoms): 568 to 2,729 s each on 8 vCPUs (AMD EPYC, Intel Xeon).", "DD-RSH-CAM single point, with a search for lower states, in our DFT code (54 atoms): 27 s on one H200.", "DD-RSH-CAM relaxation, with a search for lower states, in our DFT code (54 atoms): 17 s on one H200.", "DD-RSH-CAM band edges of the host in our DFT code (2 atoms): 8 s on 16 vCPUs (AMD EPYC).", "DD-RSH-CAM relaxation, with a search for lower states, in our DFT code, 9 runs (54 atoms): 967 to 4,417 s each on 8 vCPUs (AMD EPYC, Intel Xeon).", "HSE06 single point, with a search for lower states, in our DFT code (54 atoms): 473 s on 8 vCPUs (AMD EPYC).", "DD-RSH-CAM single point, with a search for lower states, in our DFT code (54 atoms): 687 s on 8 vCPUs (AMD EPYC).", "HSE06 single point of a reference in our DFT code, 2 runs (1 to 2 atoms): 16 to 22 s each on 8 vCPUs (AMD EPYC).", "r²SCAN+rVV10 single point, with a search for lower states, in our DFT code, 5 runs (54 atoms): 64 to 175 s each on 8 vCPUs (AMD EPYC).", "r²SCAN+rVV10 single point of a reference in our DFT code, 2 runs (1 to 2 atoms): 3 to 4 s each on 8 vCPUs (AMD EPYC)."]}